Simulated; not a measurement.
{"formula": "Ge4SeS3", "space_group": "Pm", "property": "point defect", "of": {"defect": "Se vacancy"}, "method": {"name": "r²SCAN+rVV10 supercell at one k-point, searched from several starting structures in PBEsol, corrected for its size, and set against HSE06's band edges", "program": "VASP 6.6.1, with our DFT code for the band edges and the permittivity, and pydefect 0.10.1 for the correction", "known_error": "Seven anion vacancies' levels were 0.6 eV from measured ones on average; formation energies were 0.5 eV off for Schottky and Frenkel pairs, nearly all in halides, and a like calculation of neutral oxygen vacancies was 0.8 eV off."}, "caution": "Some of these results are doubtful; see the notes after them.", "structure": {"cell": {"a": 4.626, "b": 3.655, "c": 10.96, "beta": 90.07}, "sites": [["Ge", "1a", 0, 0, 0], ["Ge", "1a", 0.4955, 0, 0.3824], ["Ge", "1b", -0.0785, 0.5, 0.4843], ["Ge", "1b", 0.4126, 0.5, 0.8984], ["Se", "1a", 0.7201, 0, 0.8028], ["S", "1a", 0.2169, 0, 0.5641], ["S", "1b", 0.1998, 0.5, 0.3031], ["S", "1b", 0.6994, 0.5, 0.0768]], "relaxed_in": "r²SCAN+rVV10", "starting_structure": "a calculated one from the Open Quantum Materials Database"}, "values": {"stable_charges": null, "transition_levels": null, "formation_energy_with_fermi_level_at_valence_band_top_eV": null, "formation_energy_with_fermi_level_in_mid_gap_eV": null}, "ground_state": {"method": "r²SCAN+rVV10", "program": "our DFT code", "energy_above_hull_meV_per_atom": 74, "magnetic_order": "none"}, "notes_on_the_results": {"notes": ["The perfect crystal gains by a distortion that a defect or a carrier set off in another calculation, so it is probably unstable at 0 K, and these numbers are for the undistorted form.", "Charges from +2 to 0 were calculated, in a supercell of 48 atoms whose images lie 9.9 Å apart. There, at one mean-value k-point, away from Γ, VASP relaxed four defect structures with PBEsol, and then, with r²SCAN+rVV10, the best at each charge that the defect held. A relaxation stops, often at its first step in the second functional, once it is predicted to gain under 4 meV more in the first or 8 meV in the second, and that gain is counted. One that runs out of steps may have up to 50 meV left. The size correction (after Kumagai and Oba) uses a static permittivity taken as 7 to 37 by axis. In our DFT code's perturbation theory with r²SCAN a polar vibration is imaginary, at 26i cm⁻¹, so the crystal has no static permittivity of its own, and that vibration is taken as real and very soft.", "The band edges are HSE06's, by our DFT code, 1.1 eV apart. Aligned by the mean electrostatic potential, HSE06's valence-band top lies 0.10 eV below r²SCAN+rVV10's, and its conduction-band bottom 0.21 eV above r²SCAN+rVV10's, whose gap is 0.77 eV with the supercell's settings. Unless it is said below, a deep level stays put while those edges move, so its depth changes by that edge's shift.", "The defect's levels aren't settled, since at a charge of +2 and 0 the whole cell rearranged. Started from the same rearrangement, the perfect supercell gains nothing that matters in PBEsol, so the rearrangement is the defect's own, and reaches too far for this cell.", "These further numbers aren't settled. States at a charge of +2 and 0 aren't counted, since the whole cell rearranged. If they are counted, then by r²SCAN+rVV10's own states, at +2 and 0, (+2/0) lies 0.09 eV above the valence-band top. The formation energy in mid-gap is then 0.68 eV, under the conditions of growth that favour the defect most.", "The remaining notes are on the crystal's structure and ground state.", "The crystal's relaxation moved far from the starting structure.", "At its size, the gap in r²SCAN+rVV10 is typically 20 to 40% too narrow, by our tests, and can be under half the real one."]}, "run_times": {"this_property": ["Our DFT code, r²SCAN single point, 2 runs (8 atoms): 6 s (60 k-points) and 19 s (192 k-points) on 4 vCPUs.", "Our DFT code, r²SCAN single point with band energies (8 atoms, 120 k-points, bands at 219 k-points): 14 s on 16 vCPUs (AMD EPYC).", "Our DFT code, r²SCAN single point with band energies, 3 runs (8 atoms, 120 k-points): from 9 s (bands at 10 k-points) to 14 s (bands at 49 k-points) on 4 vCPUs (AMD EPYC), summing to 34 s.", "Our DFT code, HSE06 single point with band energies (8 atoms, 96 k-points, bands at 7 k-points): 2.5 min on 16 vCPUs (AMD EPYC).", "Our DFT code, r²SCAN single point with band energies (8 atoms, 120 k-points, bands at 4 k-points): 13 s on 4 vCPUs (AMD EPYC).", "Our DFT code, r²SCAN DFPT Γ-point phonons, permittivity and Born charges with their ground state (8 atoms, 120 k-points, 280-point k-mesh for the density and further k-points of its own for the field's response): 1.7 min on 16 vCPUs (AMD EPYC).", "Our DFT code, r²SCAN DFPT Γ-point phonons with their ground state (8 atoms, 480 k-points): 91 s on 16 vCPUs (AMD EPYC).", "pydefect, finite-size charge corrections, 2 runs: 3 s each on 4 vCPUs (AMD EPYC).", "Its runs, timed or not, include those on the perfect crystal, and any on an element, but not those behind its hull of competing phases."]}}